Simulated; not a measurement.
{"formula": "LiMg2InSe4", "space_group": "Pmn2_1", "property": "point defect", "of": {"defect": "Li on Mg's site"}, "method": {"name": "r²SCAN+rVV10 supercell at one k-point, searched from several starting structures in PBEsol, corrected for its size, and set against HSE06's band edges", "program": "VASP 6.6.1, with our DFT code for the band edges and the permittivity, and pydefect 0.10.1 for the correction", "known_error": "This sort of defect wasn't checked systematically, but donors' levels deeper than 0.1 eV were 0.4 eV from measured ones on average, and anion vacancies' 0.6 eV, and localised holes were up to 0.8 eV too deep; formation energies were 0.5 eV off for Schottky and Frenkel pairs, nearly all in halides, and a like calculation of neutral oxygen vacancies was 0.8 eV off."}, "notes": ["Charges from +3 to −1 were calculated, in a supercell of 48 atoms whose images lie 9.9 Å apart. There, at one mean-value k-point, away from Γ, VASP relaxed 17 defect structures with PBEsol, and then, with r²SCAN+rVV10, the best at each charge that the defect held. A relaxation stops, often at its first step in the second functional, once it is predicted to gain under 4 meV more in the first or 8 meV in the second, and that gain is counted. One that runs out of steps may have up to 50 meV left. The size correction (after Kumagai and Oba) uses a static permittivity of 7.0 to 7.6 by axis.", "This Li has no valence electron left to give once the defect's charge is −1, so at +1 the further holes are on the host's atoms. Only the nearest neighbours are listed, so longer bonds may be left out. HSE06 often makes so wide a gap too narrow, by a few tenths of an eV or, in the widest, by over 2 eV, so levels may lie further from one edge or both than is given, and one just inside the true gap may be missed. The edges' error also passes into the formation energies of charged states, and of those with a shallow or localised carrier.", "The remaining notes are on the crystal's structure and ground state.", "The gap in r²SCAN+rVV10 is typically 20 to 30% too narrow, by our tests."], "caution": "Some of these results are doubtful; see the notes after them.", "structure": {"cell": {"a": 8.431, "b": 7.248, "c": 6.813}, "sites": [["Li", "2a", 0, 0.1624, 0], ["Mg", "4b", 0.2486, 0.3324, 0.4988], ["In", "2a", 0, 0.8309, 0.4977], ["Se", "2a", 0, 0.1668, 0.6269], ["Se", "2a", 0, 0.8313, 0.1171], ["Se", "4b", 0.246, 0.3326, 0.1211]], "relaxed_in": "r²SCAN+rVV10", "starting_structure": "a calculated one from the Alexandria database"}, "values": {"host_band_gap_eV": 3.11, "stable_charges": [1, 0, -1], "transition_levels": [{"charges": "+1/0", "above_valence_band_eV": null, "below_conduction_band_eV": null}, {"charges": "0/-1", "above_valence_band_eV": 0.83, "below_conduction_band_eV": 2.28, "kind": "hole localised at the defect"}], "formation_energy_with_fermi_level_at_valence_band_top_eV": {"+1": 0.99, "0": 1.02, "-1": 1.85}, "formation_energy_with_fermi_level_in_mid_gap_eV": 0.29, "growth_for_these_energies": {"favours_the_defect": "most", "chemical_potentials_from_elements_at_0_K_eV": {"Li": -2.1, "Mg": -2.88}, "in_equilibrium_with": ["the phases into which the crystal would decompose, in its place", "solid MgSe from the Materials Project", "solid Li₂Se from the Materials Project", "solid MgSe₂ from the Materials Project"]}, "opposite_growth": {"chemical_potentials_from_elements_at_0_K_eV": {"Li": -1.49, "Mg": -1.64}, "in_equilibrium_with": ["the phases into which the crystal would decompose, in its place", "solid MgSe from the Materials Project", "solid LiInSe₂ from the Materials Project", "solid InSe from the Materials Project"], "adds_to_formation_energy_eV": 0.64}, "unpaired_electrons": {"+1": 0, "0": 1, "-1": 0}, "capture_of_a_carrier": {"charge_before": 0, "captures": "electron", "zero_phonon_line_eV": 2.28, "relaxation_energy_eV": 0.55, "mean_phonon_energy_meV": 28, "huang_rhys_factor": 19.4, "classical_barrier_to_nonradiative_capture_eV": 1.37, "emission_peak_if_radiative_eV": 1.73, "emission_width_at_300_K_eV": 0.42}}, "ground_state": {"method": "r²SCAN+rVV10", "program": "our DFT code", "energy_above_hull_meV_per_atom": 13, "magnetic_order": "none"}, "notes_on_the_results": {"notes": ["Aligned by the mean electrostatic potential, HSE06's valence-band top lies 0.32 eV below r²SCAN+rVV10's, and its conduction-band bottom 0.15 eV above r²SCAN+rVV10's, whose gap is 2.64 eV with the supercell's settings. Unless it is said below, a deep level stays put while those edges move, so its depth changes by that edge's shift.", "The level (+1/0) isn't settled, since if the localised hole comes out too deep, it comes out too near the valence band. The crossing (+1/−1) doesn't depend on that, and lies 0.43 eV above the valence-band top. At the level (0/−1) the hole is localised on a single Se (one with 1 In, 2 Li and 1 Mg neighbours). Its energy is taken from the orbital that it empties, in the distorted cell with that orbital filled, since r²SCAN would spread it out, and moves with the valence-band top from r²SCAN to HSE06.", "At a charge of −1, it has 4 Se at 2.50 to 2.53 Å, where Mg had 4 Se at 2.57 Å. At a charge of +1, it has 4 Se at 2.41 to 2.58 Å, where Mg had 4 Se at 2.57 Å, and lies 0.5 Å off the site, and 2 Se atoms have moved 0.8 to 1.0 Å off their sites, and two Se have formed a bond of 2.42 Å. At a charge of 0 the defect has the localised hole. 68% of its orbital is on one Se. The Se's 2 bonds to Li, of 2.52 Å, lengthen by between 0.13 and 0.52 Å, its bond to Mg, of 2.53 Å, lengthens by 0.09 Å, and its bond to In, of 2.56 Å, lengthens by 0.08 Å. The Se moves 0.31 Å relative to those neighbours.", "These energies put the crystal 13 meV per atom above its competing phases of other formulas, which is within the functional's error, so it is taken as level with them, which narrows the chemical potentials' range or fixes them.", "At a charge of 0 the defect can capture an electron from the conduction-band bottom, which frees 2.28 eV. The atoms then move, by 3.7 amu^½ Å in mass-weighted distance, and give 0.55 eV to phonons, so the emission peaks at 1.73 eV. Of that relaxation, 0.11 eV is the correction for the cell's size, mostly for the ions' polarisation beyond it. The motion and its forces are only those within the cell. By the forces that set off that motion, the phonons' mean energy is 28 meV, and so the Huang–Rhys factor is 19. That makes the band 0.29 eV wide at half its height in the cold, and 0.42 eV at 300 K. The two states' parabolas cross 1.4 eV up, which is the classical barrier to capture without light. Any error in HSE06's gap passes into these energies. Stiff modes rule the phonons' mean energy, so the Huang–Rhys factor is a lower bound. In our tests in GaN, this method's emission peaks were 0.15 to 0.9 eV too low.", "These numbers aren't settled, and are only for information. Counted from the valence-band top, the runs put the level (+1/0) at 0.03 eV.", "With the Fermi level less than 1.26 eV below the conduction-band bottom its energy is below zero, so it would form until it had pushed the Fermi level back."]}, "run_times": {"this_property": ["Our DFT code, r²SCAN single point, 2 runs (16 atoms): 16 s (24 k-points) and 33 s (96 k-points) on 4 vCPUs (Intel Xeon).", "Our DFT code, r²SCAN single point with band energies (16 atoms, 24 k-points, bands at 54 k-points): 28 s on 16 vCPUs (Intel Xeon).", "Our DFT code, r²SCAN single point with band energies, 2 runs (16 atoms, bands at 4 k-points): 20 s (24 k-points) and 26 s (54 k-points) on 4 vCPUs (Intel Xeon).", "Our DFT code, HSE06 single point with band energies (16 atoms, 36 k-points, bands at 2 k-points): 3.5 min on 16 vCPUs (Intel Xeon).", "Our DFT code, r²SCAN DFPT Γ-point phonons, permittivity and Born charges with their ground state (16 atoms, 36 k-points, further k-points of its own for the field's response): 2.1 min on 16 vCPUs (Intel Xeon).", "pydefect, finite-size charge corrections, 25 runs: 2 to 3 s each on 4 vCPUs (AMD EPYC), summing to 62 s.", "Its runs, timed or not, include those on the perfect crystal, and any on an element, but not those behind its hull of competing phases."]}}